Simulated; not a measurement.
{"formula": "LaCu4Zn2", "space_group": "I4/mmm", "property": "electric field gradients and quadrupole couplings", "method": {"name": "r²SCAN", "program": "dft", "known_error": "In our tests on 74 crystals, 83 quadrupole couplings of various elements lay typically 10% from the measured ones, and within 25% four times in five, though small ones can be far off."}, "notes": ["The gradients are for atoms at rest. Vzz is the tensor's principal value of largest size. A coupling is the size of eQVzz/h, for the isotope's tabulated quadrupole moment Q (Stone, IAEA, INDC(NDS)-0833, 2021)."], "caution": "Some of these results are doubtful; see the notes after them.", "values": {"sites": {"La": {"Vzz_1e21_V_per_m2": -8.13, "asymmetry": 0.0, "isotope": "139La", "quadrupole_coupling_size_MHz": 40.5, "highest_NQR_line_MHz": 8.68}, "Cu": {"Vzz_1e21_V_per_m2": 2.77, "asymmetry": 0.54, "Vzz_axis": "at right angles to c", "isotope": "63Cu", "quadrupole_coupling_size_MHz": 14.7, "highest_NQR_line_MHz": 7.72}, "Zn": {"Vzz_1e21_V_per_m2": 0.81, "asymmetry": 0.0, "isotope": "67Zn", "quadrupole_coupling_size_MHz": 2.4, "highest_NQR_line_MHz": 0.72}}}, "structure": {"cell": {"a": 6.484, "c": 5.101}, "sites": [["La", "2a", 0, 0, 0], ["Cu", "8h", 0.3111, 0.3111, 0], ["Zn", "4d", 0, 0.5, 0.25]], "relaxed_in": "r²SCAN", "starting_structure": "a calculated one from the Alexandria database"}, "ground_state": {"method": "r²SCAN", "program": "dft", "energy_above_hull_meV_per_atom": 24, "magnetic_order": "none"}, "notes_on_the_results": {"notes": ["By Löwdin's projections, Cu's d orbitals hold 9.76 electrons, and dxy + dx²−y² − (dxz + dyz)/2 − dz² is +0.02, with z along the axis of Vzz. These counts move charge from anions to cations, so they compare only between sites with like neighbours, and to about 0.03 electron. A positive imbalance makes Vzz more positive, but uneven p orbitals, which aren't counted, often outweigh it.", "At La and Zn, a coarser mesh of k-points may change the gradient by up to a quarter, or by 0.04 × 10²¹ V/m² where it is small."]}, "run_times": {"this_property": ["r²SCAN single point with electric field gradients (7 atoms, 16×16×16 k-mesh): 17 s on 16 vCPUs (AMD EPYC).", "r²SCAN single point with electric field gradients (7 atoms, 13×13×13 k-mesh): 36 s on 4 vCPUs (AMD EPYC).", "r²SCAN single point (7 atoms, 864 k-points): 23 s on 4 vCPUs (AMD EPYC).", "Together these used 8.5 vCPU-minutes."]}}